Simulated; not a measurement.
{"property": "how strain changes a hop's barrier", "host": "bixbyite Sc2O3", "formula": "Sc2O3", "defect": "an interstitial Ge", "symbol": "Ge_i", "method": "Plane-wave PAW DFT, in a supercell of 160 sites with one k-point away from Γ, Gaussian smearing of 0.01 eV and no symmetry, at 0 K and without vibrations, dispersion or spin–orbit coupling. The starts are the lowest form and the highest saddle of the lowest path for long-range travel that a search with elastic bands had found in r²SCAN, without strain and with an older build. r²SCAN relaxed the atoms to 0.005 eV/Å without strain, and to 0.01 at each strain of the series. The saddle, to twice those forces, came from a minimum-mode search that tested its curvature and order once but not its ends, and was mostly followed by relaxations across that mode and our own Newton steps along it. HSE06, PBEsol and DD-r²SCAN each moved the atoms again, without strain. Each method has its own lattice and elastic constants, and its cutoff's middle is 570 eV in r²SCAN, 510 eV in HSE06, 510 eV in PBEsol and 570 eV in DD-r²SCAN. DD-r²SCAN is a dielectric-dependent global hybrid on r²SCAN, whose 23.5% of exact exchange is the inverse of r²SCAN's optical permittivity. Each relaxed cell was searched for lower electronic states. A strained one starts from the unstrained structure and magnetic order, so another form may come lower under strain. Dipoles come from the stress less the perfect supercell's, averaged over the defect's own symmetry. Charged formation energies have Kumagai and Oba's correction, with r²SCAN's static permittivity and its slope in the strain. Their dipoles take the band edge's own slope, in place of the program's estimated offset. A barrier is a plain difference of energies.", "known_error": "This kind missed its check against measurements. The main methods missed five measured migration volumes, all small, by 93% of their mean size on average. Only one was in a host with a gap, germanium, where r²SCAN has the right sign but over twice the size. No saddle's anisotropy was checked. A migration volume can depend on the supercell's size, mostly in oxides and Ge. In r²SCAN a larger supercell changed 13 of 77 migration volumes by over 10% and 0.5 Å³, with a median of 19% among those. Ten of them were among the 32 in oxides, and two among the five in Ge.", "definitions": "Strain and stress are positive in tension. The conventional cell's a lies along x and its b in the plane of x and y, and tensors are listed as xx, yy, zz, yz, xz and xy. The elastic dipole is minus the formation energy's slope in the strain, with the atoms' chemical potentials fixed. The relaxation volume is that energy's slope in the pressure, where 1 Å³ is 6.24 meV/GPa. It's the crystal's change of volume at a fixed number of sites. An atom's listed neighbours are only its nearest, and may leave out bonds that are over about a tenth longer. A charged defect's values depend on where its electrons go, and have the Fermi level tied to the valence band's top unless they name the conduction band. Where a strain splits either edge, dipoles and slopes take its mean. The barrier is the saddle's energy over the lowest form's, which needn't lie beside it, and leaves out the defect's formation. The migration dipole is the saddle's less the mean over the lowest form's orientations, and a positive migration volume means that pressure raises the barrier. Under biaxial strain the crystal is a film on the named plane with a free face, and under uniaxial stress a bar along the named direction with free sides, both by linear elasticity. Slopes are for the printed orientation under each equivalent plane or direction. The series takes at each sign the one that lowers the energy most, as if the defect could turn, and does so for the form and the saddle separately, so it gives the easiest copy of this hop, which needn't be enough for long-range travel. The barrier's slopes hold only while a strain splits the lowest form's orientations by less than kT.", "notes": ["This charge needn't be the stable one at a given Fermi level.", "The series changes the barrier by more than the margin at which the search met another form. No such rival was strained, so at the larger strains this needn't be the barrier to travel.", "In r²SCAN the correction for the charge's images gives +5 Å³ of the relaxation volume of the lowest form, which is less sure for that.", "HSE06 has no value for the saddle, since an atom moved 0.42 Å from r²SCAN's structure.", "At a biaxial strain of +1% in r²SCAN, the saddle may have changed its form, as an atom moved 0.43 Å.", "At a biaxial strain of +2% in r²SCAN, the saddle may have changed its form, as an atom moved 0.46 Å."], "host_crystal": {"space_group": "Ia-3", "a_b_c_Å": {"r²SCAN": [9.834, 9.834, 9.834], "HSE06": [9.825, 9.825, 9.825], "PBEsol": [9.788, 9.788, 9.788], "DD-r²SCAN": [9.799, 9.799, 9.799]}, "volume_per_atom_Å3": {"r²SCAN": 11.89, "HSE06": 11.85, "PBEsol": 11.72, "DD-r²SCAN": 11.76}, "bulk_modulus_GPa": {"r²SCAN": 182, "HSE06": 182, "PBEsol": 179, "DD-r²SCAN": 192}, "elastic_constants_in_r²SCAN_GPa": {"C11": 288, "C12": 129, "C44": 93}, "band_gap_eV": {"r²SCAN": 4.44, "HSE06": 5.71, "PBEsol": 3.86, "DD-r²SCAN": 6.73}, "gap_under_pressure_meV_per_GPa": {"r²SCAN": 8.3, "HSE06": 8.1, "PBEsol": 6.1, "DD-r²SCAN": 8.1}}, "lowest_form": {"charge": 4, "net_spin_μB": 0, "structure_in_r²SCAN": {"point_group_within_0.1_Å": "3", "in_words": "One Ge lies between the sites, with 6 O at 1.90 to 1.97 Å and 4 Sc at 2.64 Å. The host's other largest moves are Sc by 0.53 Å, O by 0.36 Å, O by 0.36 Å and O by 0.36 Å.", "nearest_atoms_Å": ["Ge 0.00 0.00 0.00", "O 0.04 -1.90 -0.06", "O -1.90 0.06 -0.04", "O 0.06 0.04 1.90", "O 1.96 -0.18 -0.10", "O -0.18 0.10 -1.96", "O 0.10 1.96 0.18", "Sc 1.40 -1.36 -1.78", "Sc -1.36 1.78 -1.40", "Sc -1.52 -1.52 1.52", "Sc 1.78 1.40 1.36"]}, "Bader_charges_and_volumes_in_r²SCAN": "Ge +2.39 e and 6.3 Å³; the perfect host's O -1.40 e and 14.1 Å³; the perfect host's Sc +2.10 e and 8.6 Å³", "elastic_dipole_eV": {"r²SCAN": [14.3, 14.3, 14.3, -1.0, -1.0, 1.0], "HSE06": [14.5, 14.5, 14.5, -1.1, -1.1, 1.1], "PBEsol": [14.4, 14.4, 14.4, -0.9, -0.9, 0.9], "DD-r²SCAN": [14.1, 14.1, 14.1, -1.2, -1.2, 1.2]}, "relaxation_volume_Å3": {"r²SCAN": 12.6, "HSE06": 12.7, "PBEsol": 12.9, "DD-r²SCAN": 11.8}, "relaxation_volume_with_the_Fermi_level_at_the_conduction_band_Å3": {"r²SCAN": 17.9, "HSE06": 18.0, "PBEsol": 16.8, "DD-r²SCAN": 17.0}}, "saddle": {"charge": 4, "net_spin_μB": 0, "structure_in_r²SCAN": {"point_group_within_0.1_Å": "1", "in_words": "One Ge lies between the sites, with 4 O at 1.74 to 1.90 Å. One Sc lies between the sites, with 4 O at 1.96 to 2.08 Å, 1 O at 2.25 Å and 1 Ge at 2.79 Å. A site of Sc, which in the perfect crystal has 6 neighbours at a mean 2.12 Å, is empty, with 2 O at 1.68 to 1.69 Å, 1 O at 2.18 Å and 3 O at 2.35 to 2.47 Å from its middle. The host's other largest moves are O by 0.54 Å, O by 0.45 Å, O by 0.43 Å and O by 0.42 Å.", "nearest_atoms_Å": ["Ge 0.21 0.29 1.42", "Sc -0.30 -0.35 -1.24", "O -0.96 -0.97 0.62", "O 1.11 1.16 -0.96", "O -1.01 1.52 1.30", "O 1.52 -0.87 1.16", "O 0.95 1.17 2.85", "O 1.25 -1.45 -1.74", "O -1.54 1.17 -1.58", "O -0.83 -1.10 -3.30"]}, "Bader_charges_and_volumes_in_r²SCAN": "Ge +2.31 e and 7.6 Å³; Sc +2.01 e and 8.8 Å³", "elastic_dipole_eV": {"r²SCAN": [24.7, 27.6, 10.8, 0.1, 6.4, -6.9], "PBEsol": [24.6, 27.5, 10.8, 0.4, 6.4, -6.8], "DD-r²SCAN": [24.7, 28.2, 9.6, 0.4, 7.6, -7.4]}, "relaxation_volume_Å3": {"r²SCAN": 18.5, "PBEsol": 18.7, "DD-r²SCAN": 17.4}, "relaxation_volume_with_the_Fermi_level_at_the_conduction_band_Å3": {"r²SCAN": 23.8, "PBEsol": 22.7, "DD-r²SCAN": 22.7}}, "hop": {"largest_moves_between_its_ends": "Ge by (-0.7, -0.5, 1.4) Å and Sc by (0.8, 0.8, 0.7) Å", "barrier_eV": {"r²SCAN": 1.78, "PBEsol": 1.74, "DD-r²SCAN": 1.94}, "migration_dipole_eV": {"r²SCAN": [10.3, 13.2, -3.5, 0.1, 6.4, -6.9], "PBEsol": [10.1, 13.0, -3.6, 0.4, 6.4, -6.8], "DD-r²SCAN": [10.6, 14.1, -4.5, 0.4, 7.6, -7.4]}, "migration_volume_Å3": {"r²SCAN": 5.9, "PBEsol": 5.8, "DD-r²SCAN": 5.6}, "slopes_of_the_barrier": {"meV_per_%_of_biaxial_strain": {"(0 0 1)": {"r²SCAN": -267, "PBEsol": -264, "DD-r²SCAN": -287}, "(0 1 0)": {"r²SCAN": 51, "PBEsol": 55, "DD-r²SCAN": 65}, "(1 0 0)": {"r²SCAN": -4, "PBEsol": -1, "DD-r²SCAN": -1}}, "meV_per_%_of_strain_under_uniaxial_stress": {"[1 1 0]": {"r²SCAN": -16, "PBEsol": -16, "DD-r²SCAN": -19}, "[1 -1 0]": {"r²SCAN": -187, "PBEsol": -184, "DD-r²SCAN": -202}, "[1 0 -1]": {"r²SCAN": 99, "PBEsol": 100, "DD-r²SCAN": 119}, "[1 0 1]": {"r²SCAN": -60, "PBEsol": -59, "DD-r²SCAN": -68}, "[0 1 -1]": {"r²SCAN": 0, "PBEsol": 5, "DD-r²SCAN": 4}, "[0 1 1]": {"r²SCAN": -3, "PBEsol": -5, "DD-r²SCAN": -6}}}, "classical_rates_with_an_assumed_prefactor_of_1e13_per_s": {"at_400_°C": {"log10_of_hops_per_s": {"r²SCAN": -0.3, "PBEsol": 0.0, "DD-r²SCAN": -1.5}, "factor_at_1_GPa_of_pressure": {"r²SCAN": 0.53, "PBEsol": 0.54, "DD-r²SCAN": 0.55}, "range_of_the_methods_in_decades": 1.5}}}, "agreement_of_the_methods": "Each of the defect's volumes and slopes has 3 to 4 methods. Of the 11 that aren't close to zero, they agree on every sign, and their range is a median 9% of the largest size. With r²SCAN in a supercell of 320 sites with its own shape and k-point, the migration volume is 7.8 Å³ against 5.9, which differs by 16% of the host's volume per atom. Its dipole's components change by up to 4.3 eV and its principal values by 4.9, of at most 19.5, so its shape and the slopes that follow from it aren't settled. The barrier there is 1.77 eV against 1.78, a change of 0.6%.", "series_in_r²SCAN": {"hydrostatic_pressure": {"volume_change_%": [-1.5, 0.0, 1.5], "pressure_GPa": [2.83, 0.0, -2.64], "lowest_form": {"mean_distance_from_Ge_to_its_6_nearest_O_Å": [1.932, 1.936, 1.94]}, "saddle": {"mean_distance_from_Ge_to_its_4_nearest_O_Å": [1.81, 1.811, 1.812]}, "barrier_eV": [1.883, 1.783, 1.683]}, "biaxial_strain_on_(0 0 1)_unless_another_is_named": {"strain_%": [-2.0, -1.0, 0.0, 1.0, 2.0], "stress_GPa": [-6.42, -3.11, 0.0, 2.92, 5.64], "volume_change_per_unit_strain": 1.1, "lowest_form": {"mean_distance_from_Ge_to_its_6_nearest_O_Å": [1.93, 1.933, 1.936, 1.939, 1.941]}, "saddle": {"plane": ["(0 1 0)", "(0 1 0)", null, "(0 0 1)", "(0 0 1)"], "mean_distance_from_Ge_to_its_4_nearest_O_Å": [1.832, 1.819, 1.811, 1.861, 1.87]}, "barrier_eV": [1.68, 1.732, 1.783, 1.487, 1.156]}, "uniaxial_stress_along_[1 1 0]_unless_another_is_named": {"strain_%": [-1.0, 0.0, 1.0], "stress_GPa": [-2.34, 0.0, 2.25], "volume_change_per_unit_strain": 0.42, "lowest_form": {"direction": ["[1 -1 0]", null, "[1 1 0]"], "mean_distance_from_Ge_to_its_6_nearest_O_Å": [1.935, 1.936, 1.937]}, "saddle": {"direction": ["[1 0 -1]", null, "[1 -1 0]"], "mean_distance_from_Ge_to_its_4_nearest_O_Å": [1.822, 1.811, 1.818]}, "barrier_eV": [1.688, 1.783, 1.606]}}, "run_times": ["r²SCAN relaxation and search for lower states of the perfect supercell, in the DFT code (160 atoms): 311 s on 8 vCPUs (AMD EPYC).", "r²SCAN relaxation and search for lower states, in the DFT code (161 atoms): 350 s on 8 vCPUs (AMD EPYC).", "r²SCAN relaxations and searches for lower states under strain of the perfect supercell, in the DFT code, 6 runs (160 atoms): 551 to 1,122 s each on 8 vCPUs (AMD EPYC).", "r²SCAN relaxations and searches for lower states under strain, in the DFT code (161 atoms): 1,790 s on 8 vCPUs (AMD EPYC).", "r²SCAN saddle search and search for lower states, in the DFT code (161 atoms): 1,533 s on 8 vCPUs (AMD EPYC 9755).", "r²SCAN saddle searches and searches for lower states under strain, in the DFT code (161 atoms): 4,383 s on 8 vCPUs (AMD EPYC).", "HSE06 relaxation and search for lower states of the perfect supercell, in the DFT code (160 atoms): 33 s on one H200.", "HSE06 relaxation and search for lower states, in the DFT code (161 atoms): 35 s on one H100.", "HSE06 saddle search and search for lower states, in the DFT code (161 atoms): 108 s on one H100.", "PBEsol relaxation and search for lower states of the perfect supercell, in the DFT code (160 atoms): 114 s on 8 vCPUs (AMD EPYC).", "PBEsol relaxation and search for lower states, in the DFT code (161 atoms): 147 s on 8 vCPUs (AMD EPYC 9755).", "PBEsol saddle search and search for lower states, in the DFT code (161 atoms): 234 s on 8 vCPUs (AMD EPYC 9755).", "DD-r²SCAN relaxation and search for lower states of the perfect supercell, in the DFT code (160 atoms): 51 s on one H200.", "DD-r²SCAN relaxation and search for lower states, in the DFT code (161 atoms): 58 s on one H100.", "DD-r²SCAN saddle search and search for lower states, in the DFT code (161 atoms): 81 s on one H100.", "r²SCAN relaxation and search for lower states of the perfect supercell, in the DFT code (320 atoms): 549 s on 32 vCPUs (AMD EPYC).", "r²SCAN relaxation and search for lower states, in the DFT code (321 atoms): 607 s on 32 vCPUs (AMD EPYC 9755).", "r²SCAN saddle search and search for lower states, in the DFT code (321 atoms): 2,474 s on 32 vCPUs (AMD EPYC 9755)."]}